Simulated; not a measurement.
{"material": "monolayer InSe on HfTe₂", "family": "contacts to monolayer semiconductors", "design": {"channel": "InSe", "contact": "HfTe2", "face": null}, "system": "monolayer InSe on HfTe₂", "channel": "InSe", "contact": "HfTe₂", "contact_structure": "1T", "contact_face": "(0001)", "method": "One unstrained sheet on a slab of the contact, relaxed in r²SCAN+rVV10 by our DFT code, with 0.1 eV of Gaussian smearing, from a structure that the learned potential PET-MAD had chosen and relaxed. The free sheet's HSE06 band edges, with spin–orbit shifts from r²SCAN in VASP, are placed by the electrostatic potential at the sheet's innermost atoms. The values are the cells' weighted mean.", "check_against_measurements": {"summary": "Against published spectra of 18 monolayers on clean conductors (such as those of Bruix et al.), hole barriers were 0.20 eV off (root mean square, and 0.64 at worst), and the change from one channel to another 0.13 eV off, while three monolayer transistors' electron barriers (Xing et al. and Liu et al.) were 0.16 to 0.63 eV under the calculated ones. The change from one contact to another is much less sure: in those spectra it was 0.23 eV off, no better than predicting no change (0.20), and in devices, mostly of thicker flakes that were calculated as one sheet, it was 0.34 eV off against 0.42, a gain that rests on one laboratory's series, with only 5 of 14 large calculated changes measured at half their size or more. One more measured contact gave no result, as its relaxation didn't settle. A later comparison, with one spectrum each of MoSSe, WSSe, PtTe₂, phosphorene, arsenene and PbI₂ (such as that of Sakano et al.), was worse: their hole barriers were 0.38 eV off (0.73 for phosphorene), and a change of channel 0.41 eV, against 0.73 for predicting none. Beyond those, only the dichalcogenides of Mo and W, PtSe₂, InSe and GaSe were compared. The other properties, the metallic compounds and most of the other contacts weren't.", "properties": {"electron barrier": {"bar": "missed, with an error of 0.23 eV in a change of contact in spectra, against 0.20 for predicting no change, though it met the bar in devices and, over all the spectra, for a change of channel", "least_change_taken_as_resolved": "0.45 eV"}, "hole barrier": {"bar": "missed, with an error of 0.23 eV in a change of contact in spectra, against 0.20 for predicting no change, though it met the bar in devices and, over all the spectra, for a change of channel", "least_change_taken_as_resolved": "0.45 eV"}}, "failed": {"a barrier's change between two contacts, against spectra": "an error in a change of 0.23 eV, against a bar of 0.40 and 0.20 for predicting no change, though it beat that against devices"}}, "limits": "This is an ideal, clean and static contact to an undoped sheet, unlike a metal that is evaporated straight onto one. The free sheet's edges are moved rigidly, which leaves out the contact's screening of the gap and the mixing of their states. Barriers read from transistors can be far lower. Only pure Fe, Co and Ni have spin, and no charge density wave is looked for. The sheet can shift one thin slab's work function by up to about 0.3 eV.", "definitions": "The electron barrier is the sheet's conduction edge less the Fermi level, and the hole barrier the Fermi level less its valence edge. The spacing is between the two facing planes of atoms. The work of separation parts the two without letting either relax.", "free_sheet": {"structure": "GaSe type", "lattice_A": [4.007, 4.007], "ionisation_energy_eV": 6.473, "electron_affinity_eV": 4.061}, "values": {"electron_barrier_eV": 0.817, "hole_barrier_eV": 1.595, "work_function_of_slab_underside_eV": 4.879, "vacuum_level_change_on_adding_sheet_eV": 0.014, "rigid_work_of_separation_J_per_m2": 0.264, "spacing_between_outer_planes_A": 3.317}, "cells": [{"contact_thickness": "2 layers", "contact_strains": [0.0079, 0.0079], "area_A2": 13.91, "weight": 0.8, "values": {"electron_barrier_eV": 0.846, "hole_barrier_eV": 1.566, "work_function_of_slab_underside_eV": 4.903, "vacuum_level_change_on_adding_sheet_eV": 0.02, "rigid_work_of_separation_J_per_m2": 0.273, "spacing_between_outer_planes_A": 3.246}, "largest_force_eV_per_A": 0.005, "structure_from_learned_potential": {"cell_A": [[4.007, 0.0, 0.0], [-2.004, 3.47, 0.0], [0.0, 0.0, 32.988]], "symbols": ["In", "In", "Se", "Se", "Te", "Hf", "Te", "Te", "Hf", "Te"], "positions_A": [[2.01, 3.502, 24.701], [2.014, 3.491, 21.901], [2.01, 5.815, 25.988], [2.014, 5.806, 20.622], [0.003, 0.006, 17.374], [2.008, 1.155, 15.64], [0.005, 2.317, 13.905], [0.0, 0.0, 10.47], [2.004, 1.157, 8.737], [0.0, 2.314, 7.0]]}, "structure_after_dft": {"cell_A": [[4.007, 0.0, 0.0], [-2.004, 3.47, 0.0], [0.0, 0.0, 32.988]], "symbols": ["In", "In", "Se", "Se", "Te", "Hf", "Te", "Te", "Hf", "Te"], "positions_A": [[2.01, 3.489, 24.636], [2.009, 3.488, 21.851], [2.01, 5.802, 25.91], [2.009, 5.801, 20.574], [0.003, 0.008, 17.328], [2.007, 1.165, 15.597], [0.003, 2.321, 13.866], [0.0, 0.0, 10.588], [2.004, 1.157, 8.859], [0.0, 2.314, 7.125]]}}, {"contact_thickness": "2 layers", "contact_strains": [-0.0316, -0.0316], "area_A2": 166.87, "weight": 0.2, "values": {"electron_barrier_eV": 0.701, "hole_barrier_eV": 1.711, "work_function_of_slab_underside_eV": 4.786, "vacuum_level_change_on_adding_sheet_eV": -0.012, "rigid_work_of_separation_J_per_m2": 0.226, "spacing_between_outer_planes_A": 3.6}, "largest_force_eV_per_A": 0.027, "structure_from_learned_potential": {"cell_A": [[0.0, 13.881, 0.0], [-12.021, -6.941, 0.0], [0.0, 0.0, 33.584]], "symbols": ["In", "In", "Se", "Se", "In", "In", "Se", "Se", "In", "In", "Se", "Se", "In", "In", "Se", "Se", "In", "In", "Se", "Se", "In", "In", "Se", "Se", "In", "In", "Se", "Se", "In", "In", "Se", "Se", "In", "In", "Se", "Se", "In", "In", "Se", "Se", "In", "In", "Se", "Se", "In", "In", "Se", "Se", "Te", "Te", "Te", "Te", "Te", "Te", "Te", "Te", "Te", "Te", "Te", "Te", "Te", "Hf", "Hf", "Hf", "Hf", "Hf", "Hf", "Hf", "Hf", "Hf", "Hf", "Hf", "Hf", "Hf", "Te", "Te", "Te", "Te", "Te", "Te", "Te", "Te", "Te", "Te", "Te", "Te", "Te", "Te", "Te", "Te", "Te", "Te", "Te", "Te", "Te", "Te", "Te", "Te", "Te", "Te", "Hf", "Hf", "Hf", "Hf", "Hf", "Hf", "Hf", "Hf", "Hf", "Hf", "Hf", "Hf", "Hf", "Te", "Te", "Te", "Te", "Te", "Te", "Te", "Te", "Te", "Te", "Te", "Te", "Te"], "positions_A": [[-20.977, 1.473, 25.28], [-20.969, 1.478, 22.481], [-20.974, 3.78, 26.577], [-20.988, 3.804, 21.21], [-16.982, 1.47, 25.275], [-16.99, 1.463, 22.473], [-16.979, 3.78, 26.569], [-16.973, 3.77, 21.173], [-18.977, 4.936, 25.274], [-18.964, 4.936, 22.472], [-18.995, 7.251, 26.554], [-18.962, 7.24, 21.174], [-20.986, 8.408, 25.245], [-20.975, 8.406, 22.439], [-20.986, 10.718, 26.536], [-20.98, 10.711, 21.136], [-14.977, 4.93, 25.274], [-14.967, 4.908, 22.473], [-14.98, 7.236, 26.578], [-14.937, 7.228, 21.214], [-16.977, 8.393, 25.281], [-16.961, 8.374, 22.482], [-17.001, 10.71, 26.565], [-16.966, 10.687, 21.209], [-18.984, 11.875, 25.249], [-18.989, 11.866, 22.444], [-18.979, 14.179, 26.556], [-18.985, 14.193, 21.176], [-10.965, 4.934, 25.246], [-10.956, 4.916, 22.442], [-10.949, 7.234, 26.564], [-10.946, 7.26, 21.207], [-12.967, 8.396, 25.313], [-12.95, 8.378, 22.523], [-12.971, 10.719, 26.584], [-12.97, 10.712, 21.284], [-14.986, 11.877, 25.314], [-14.996, 11.863, 22.525], [-14.982, 14.202, 26.577], [-14.998, 14.158, 21.21], [-10.962, 11.884, 25.31], [-10.956, 11.891, 22.52], [-10.965, 14.213, 26.561], [-10.988, 14.186, 21.202], [-12.983, 15.35, 25.276], [-12.991, 15.336, 22.476], [-12.963, 17.667, 26.553], [-12.972, 17.64, 21.173], [-0.026, 0.015, 17.665], [-0.923, 3.747, 17.625], [-3.704, 1.101, 17.666], [-6.476, -1.596, 17.707], [-9.263, -4.279, 17.67], [-1.825, 7.478, 17.668], [-4.603, 4.833, 17.663], [-7.389, 2.152, 17.695], [-10.162, -0.549, 17.666], [-2.777, 11.228, 17.706], [-5.54, 8.551, 17.708], [-8.329, 5.886, 17.696], [-11.095, 3.205, 17.696], [-1.552, 1.602, 15.843], [-2.458, 5.353, 15.842], [-5.244, 2.689, 15.869], [-8.001, 0.001, 15.887], [-10.777, -2.678, 15.844], [-3.384, 9.082, 15.896], [-6.168, 6.419, 15.887], [-8.938, 3.739, 15.895], [-11.693, 1.065, 15.872], [-4.321, -1.064, 15.895], [-7.085, -3.742, 15.897], [-9.874, 7.462, 15.872], [-0.622, 11.737, 15.887], [-2.17, -0.548, 14.067], [-3.094, 3.215, 14.043], [-5.853, 0.538, 14.075], [-8.605, -2.132, 14.068], [-11.401, -4.813, 14.044], [-4.016, 6.968, 14.067], [-6.791, 4.29, 14.073], [-9.539, 1.61, 14.074], [-0.294, 5.887, 14.045], [-4.931, 10.683, 14.088], [-7.705, 8.018, 14.077], [-10.485, 5.33, 14.074], [-1.234, 9.613, 14.076], [0.0, 0.0, 10.609], [-0.925, 3.737, 10.609], [-3.699, 1.068, 10.609], [-6.473, -1.602, 10.609], [-9.247, -4.271, 10.609], [-1.849, 7.474, 10.609], [-4.624, 4.805, 10.609], [-7.398, 2.136, 10.609], [-10.172, -0.534, 10.609], [-2.774, 11.212, 10.609], [-5.548, 8.542, 10.609], [-8.322, 5.873, 10.609], [-11.097, 3.203, 10.609], [-1.541, 1.602, 8.804], [-2.466, 5.339, 8.804], [-5.24, 2.669, 8.804], [-8.014, 0.0, 8.804], [-10.788, -2.669, 8.804], [-3.391, 9.076, 8.804], [-6.165, 6.407, 8.804], [-8.939, 3.737, 8.804], [-11.713, 1.068, 8.804], [-4.315, -1.068, 8.804], [-7.09, -3.737, 8.804], [-9.864, 7.474, 8.804], [-0.616, 11.746, 8.804], [-2.158, -0.534, 7.0], [-3.082, 3.203, 7.0], [-5.857, 0.534, 7.0], [-8.631, -2.136, 7.0], [-11.405, -4.805, 7.0], [-4.007, 6.941, 7.0], [-6.781, 4.271, 7.0], [-9.556, 1.602, 7.0], [-0.308, 5.873, 7.0], [-4.932, 10.678, 7.0], [-7.706, 8.008, 7.0], [-10.48, 5.339, 7.0], [-1.233, 9.61, 7.0]]}, "structure_after_dft": {"cell_A": [[0.0, 13.881, 0.0], [-12.021, -6.941, 0.0], [0.0, 0.0, 33.584]], "symbols": ["In", "In", "Se", "Se", "In", "In", "Se", "Se", "In", "In", "Se", "Se", "In", "In", "Se", "Se", "In", "In", "Se", "Se", "In", "In", "Se", "Se", "In", "In", "Se", "Se", "In", "In", "Se", "Se", "In", "In", "Se", "Se", "In", "In", "Se", "Se", "In", "In", "Se", "Se", "In", "In", "Se", "Se", "Te", "Te", "Te", "Te", "Te", "Te", "Te", "Te", "Te", "Te", "Te", "Te", "Te", "Hf", "Hf", "Hf", "Hf", "Hf", "Hf", "Hf", "Hf", "Hf", "Hf", "Hf", "Hf", "Hf", "Te", "Te", "Te", "Te", "Te", "Te", "Te", "Te", "Te", "Te", "Te", "Te", "Te", "Te", "Te", "Te", "Te", "Te", "Te", "Te", "Te", "Te", "Te", "Te", "Te", "Te", "Hf", "Hf", "Hf", "Hf", "Hf", "Hf", "Hf", "Hf", "Hf", "Hf", "Hf", "Hf", "Hf", "Te", "Te", "Te", "Te", "Te", "Te", "Te", "Te", "Te", "Te", "Te", "Te", "Te"], "positions_A": [[-20.976, 1.464, 25.266], [-20.972, 1.475, 22.479], [-20.976, 3.774, 26.548], [-20.986, 3.797, 21.208], [-16.982, 1.463, 25.266], [-16.993, 1.469, 22.478], [-16.978, 3.772, 26.55], [-16.978, 3.774, 21.178], [-18.974, 4.929, 25.263], [-18.969, 4.937, 22.474], [-18.989, 7.243, 26.536], [-18.975, 7.242, 21.181], [-20.983, 8.4, 25.243], [-20.984, 8.407, 22.451], [-20.984, 10.71, 26.526], [-20.985, 10.715, 21.159], [-14.976, 4.921, 25.264], [-14.974, 4.914, 22.476], [-14.976, 7.232, 26.549], [-14.955, 7.232, 21.212], [-16.976, 8.389, 25.267], [-16.974, 8.382, 22.48], [-16.992, 10.705, 26.54], [-16.976, 10.695, 21.21], [-18.984, 11.869, 25.247], [-18.991, 11.871, 22.456], [-18.98, 14.175, 26.539], [-18.984, 14.191, 21.183], [-10.964, 4.925, 25.247], [-10.961, 4.924, 22.456], [-10.953, 7.232, 26.539], [-10.952, 7.257, 21.208], [-12.966, 8.391, 25.286], [-12.96, 8.387, 22.504], [-12.969, 10.712, 26.55], [-12.973, 10.716, 21.258], [-14.982, 11.87, 25.287], [-14.994, 11.871, 22.506], [-14.98, 14.19, 26.549], [-14.997, 14.176, 21.211], [-10.962, 11.876, 25.284], [-10.961, 11.889, 22.502], [-10.965, 14.198, 26.538], [-10.988, 14.191, 21.2], [-12.978, 15.342, 25.265], [-12.989, 15.346, 22.478], [-12.965, 17.657, 26.538], [-12.974, 17.652, 21.182], [-0.019, 0.008, 17.585], [-0.921, 3.741, 17.557], [-3.701, 1.092, 17.589], [-6.475, -1.6, 17.621], [-9.261, -4.28, 17.592], [-1.83, 7.471, 17.592], [-4.609, 4.824, 17.587], [-7.391, 2.146, 17.61], [-10.164, -0.548, 17.589], [-2.775, 11.22, 17.62], [-5.543, 8.546, 17.622], [-8.33, 5.88, 17.61], [-11.095, 3.2, 17.611], [-1.549, 1.606, 15.773], [-2.46, 5.349, 15.775], [-5.243, 2.686, 15.794], [-8.005, 0.004, 15.808], [-10.782, -2.674, 15.774], [-3.386, 9.08, 15.818], [-6.167, 6.418, 15.808], [-8.939, 3.741, 15.81], [-11.7, 1.068, 15.795], [-4.318, -1.062, 15.816], [-7.088, -3.738, 15.818], [-9.872, 7.469, 15.794], [-0.621, 11.742, 15.806], [-2.167, -0.544, 13.999], [-3.091, 3.212, 13.981], [-5.854, 0.537, 14.006], [-8.612, -2.133, 14.001], [-11.403, -4.811, 13.981], [-4.013, 6.959, 14.001], [-6.788, 4.285, 14.004], [-9.544, 1.606, 14.005], [-0.298, 5.882, 13.982], [-4.931, 10.681, 14.019], [-7.705, 8.015, 14.007], [-10.485, 5.332, 14.004], [-1.234, 9.611, 14.007], [0.0, 0.0, 10.685], [-0.925, 3.737, 10.685], [-3.699, 1.068, 10.685], [-6.473, -1.602, 10.685], [-9.247, -4.271, 10.685], [-1.849, 7.474, 10.685], [-4.624, 4.805, 10.685], [-7.398, 2.136, 10.685], [-10.172, -0.534, 10.685], [-2.774, 11.212, 10.685], [-5.548, 8.542, 10.685], [-8.322, 5.873, 10.685], [-11.097, 3.203, 10.685], [-1.541, 1.602, 8.887], [-2.466, 5.339, 8.887], [-5.24, 2.669, 8.887], [-8.014, 0.0, 8.887], [-10.788, -2.669, 8.887], [-3.391, 9.076, 8.887], [-6.165, 6.407, 8.887], [-8.939, 3.737, 8.887], [-11.713, 1.068, 8.887], [-4.315, -1.068, 8.887], [-7.09, -3.737, 8.887], [-9.864, 7.474, 8.887], [-0.616, 11.746, 8.887], [-2.158, -0.534, 7.085], [-3.082, 3.203, 7.085], [-5.857, 0.534, 7.085], [-8.631, -2.136, 7.085], [-11.405, -4.805, 7.085], [-4.007, 6.941, 7.085], [-6.781, 4.271, 7.085], [-9.556, 1.602, 7.085], [-0.308, 5.873, 7.085], [-4.932, 10.678, 7.085], [-7.706, 8.008, 7.085], [-10.48, 5.339, 7.085], [-1.233, 9.61, 7.085]]}}], "run_times": ["starting structure from the learned potential PET-MAD, 2 runs (10 to 126 atoms): 17 to 37 s each on 16 vCPUs (AMD EPYC).", "r²SCAN+rVV10 relaxation in our DFT code (10 atoms): 46 s on 16 vCPUs (AMD EPYC).", "r²SCAN+rVV10 single point in our DFT code (10 atoms): 39 s on 16 vCPUs (Intel Xeon).", "r²SCAN+rVV10 single points on the whole and its two parts in our DFT code (10 atoms): 29 s on 16 vCPUs (AMD EPYC).", "r²SCAN+rVV10 relaxation in our DFT code (126 atoms): 597 s on 60 vCPUs (AMD EPYC).", "r²SCAN+rVV10 single point in our DFT code (126 atoms): 319 s on 60 vCPUs (AMD EPYC).", "r²SCAN+rVV10 single points on the whole and its two parts in our DFT code (126 atoms): 267 s on 60 vCPUs (AMD EPYC)."]}